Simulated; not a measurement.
{"formula": "Rb2AgCu2F7", "space_group": "I4/mmm", "property": "electric field gradients and quadrupole couplings", "method": {"name": "r²SCAN+U (U = 3 eV on Cu)", "program": "dft", "known_error": "In our tests on 74 crystals, none a known magnet or with a U, 83 quadrupole couplings lay typically 10% from the measured ones, but small ones can be far off, and in four salts with nearly degenerate d orbitals Fe's Mössbauer splittings were mostly 1.6 to 3 times too large."}, "notes": ["The gradients are for atoms at rest. Vzz is the tensor's principal value of largest size. A coupling is the size of eQVzz/h, for the isotope's tabulated quadrupole moment Q (Stone, IAEA, INDC(NDS)-0833, 2021). A site's number counts its element's sites in the structure's order.", "The gradients are those of the magnetic state, whose order, uneven filling of the orbitals or slight distortion can give a site a gradient or an asymmetry that the structure's symmetry forbids. Where it makes a site's atoms differ, the largest is given. An NQR line leaves out the hyperfine field of that order, which would split it.", "The remaining notes are on the crystal's structure and ground state.", "In our tests on five chlorides and bromides, the gap in r²SCAN with a U was up to 1.5 eV too narrow. We have tested no fluoride, whose gap may be several eV too narrow.", "r²SCAN+U can choose the wrong magnetic order, or give one to a crystal that really has none.", "Where Cu is beyond divalent, the gap and the moments can be false: r²SCAN with a U gave both to LaCuO₃, whose films are paramagnetic metals (Wang et al., arXiv:2504.07369, 2025)."], "caution": "The crystal's structure or ground state is in some doubt; see the notes after the results.", "values": {"sites": {"Rb": {"Vzz_1e21_V_per_m2": -0.77, "asymmetry": 0.0, "isotope": "87Rb", "quadrupole_coupling_size_MHz": 2.49, "highest_NQR_line_MHz": 1.24}, "Ag": {"Vzz_1e21_V_per_m2": 0.4, "asymmetry": 0.0}, "Cu": {"Vzz_1e21_V_per_m2": 29.2, "asymmetry": 0.0, "Vzz_axis": "along c (towards a neighbouring F)", "isotope": "63Cu", "quadrupole_coupling_size_MHz": 155, "highest_NQR_line_MHz": 77.6}, "F1": {"Vzz_1e21_V_per_m2": 14.6, "asymmetry": 0.0}, "F2": {"Vzz_1e21_V_per_m2": 8.49, "asymmetry": 0.0}, "F3": {"Vzz_1e21_V_per_m2": 7.33, "asymmetry": 0.15}}}, "structure": {"cell": {"a": 4.152, "c": 20.692}, "sites": [["Rb", "4e", 0, 0, 0.1796], ["Ag", "2a", 0, 0, 0], ["Cu", "4e", 0, 0, 0.4092], ["F", "2b", 0, 0, 0.5], ["F", "4e", 0, 0, 0.3172], ["F", "8g", 0, 0.5, 0.087]], "relaxed_in": "r²SCAN+U (U = 3 eV on Cu)", "starting_structure": "a calculated one from the Alexandria database"}, "ground_state": {"method": "r²SCAN+U", "program": "dft", "energy_above_hull_meV_per_atom": 61, "magnetic_order": "antiferromagnetic"}, "notes_on_the_results": {"notes": ["By Löwdin's projections, Cu's d orbitals hold 9.15 electrons, and dxy + dx²−y² − (dxz + dyz)/2 − dz² is +0.81, with z along the axis of Vzz. These counts move charge from anions to cations, so they compare only between sites with like neighbours, and to about 0.03 electron. A positive imbalance makes Vzz more positive, but uneven p orbitals, which aren't counted, often outweigh it.", "The remaining notes are on the crystal's structure and ground state.", "The electrons with a U may settle in several states, and this is the lowest that a search found in this cell."]}, "run_times": {"this_property": ["r²SCAN+U single point with electric field gradients (24 atoms, 128 k-points, spin-polarised): 57 s on 16 vCPUs (Intel Xeon).", "r²SCAN+U single point (24 atoms, 128 k-points, spin-polarised): 1.9 min on 16 vCPUs (Intel Xeon).", "Together these used 46 vCPU-minutes."]}}